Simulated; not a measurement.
{"formula": "MnNi9Zn2", "space_group": "P4/mmm", "property": "magnetic ground state among collinear orders", "method": {"name": "r²SCAN", "program": "dft", "known_error": "On metals of V to Ni other than oxides and halides in our tests, it told rightly whether a magnet has a net moment or is an antiferromagnet in 82 of 96, made strong magnets' net moments 14% too large on average, and gave moments to 13 of 22 that have no magnetic order. Its competing phases and elements may have used any of our builds. Put on one zero, their energies agreed within 0.13 meV per atom in nine of ten, but about one magnetic run in fifty ended in another state."}, "notes": ["The moments are spins alone, and a site's is that within a sphere whose radius is about 0.4 of its atom's shortest bond.", "A label such as Ni1 counts that element's sites, in the structure's order.", "Moments that are too large can reverse the polarisation's sign, as they do in iron.", "In our tests r²SCAN made most magnetic metals' net moments too large, a few by over half. A weak moment can be several times too large, and even a large one may not be real."], "caution": "Some of these results are doubtful; see the notes after them.", "structure": {"cell": {"a": 3.542, "c": 10.563}, "sites": [["Mn", "1a", 0, 0, 0], ["Ni", "1c", 0.5, 0.5, 0], ["Ni", "2e", 0, 0.5, 0.5], ["Ni", "2h", 0.5, 0.5, 0.3331], ["Ni", "4i", 0, 0.5, 0.1673], ["Zn", "2g", 0, 0, 0.3346]], "relaxed_in": "r²SCAN", "starting_structure": "a calculated one from the Alexandria database"}, "values": {"magnetic_order": "ferromagnetic", "kind_of_order_is_decided_in_this_method": false, "net_moment_μB_per_formula_unit": 7.93, "magnetisation_T": 0.7, "site_moments_μB": {"Mn": 3.48, "Ni1": 0.71, "Ni2": 0.44, "Ni3": 0.53, "Ni4": 0.6, "Zn": -0.03}, "spin_polarisation_at_fermi_level_percent": -42, "list_of_orders": [{"order": "parallel spins", "energy_meV_per_magnetic_atom": 0}, {"order": "spins opposed in none of the Mn–Mn pairs at 3.54 Å, none at 5.01 Å and half at 10.56 Å", "energy_meV_per_magnetic_atom": 2.7}, {"order": "spins opposed in none of the Mn–Mn pairs at 3.54 Å, none at 5.01 Å and all at 10.56 Å", "energy_meV_per_magnetic_atom": 3.2}, {"order": "parallel spins on Mn with Ni2, Ni3 and Ni4 opposed", "energy_meV_per_magnetic_atom": 41}, {"order": "spins opposed in all of the Mn–Mn pairs at 3.54 Å, none at 5.01 Å and none at 10.56 Å", "energy_meV_per_magnetic_atom": 44}]}, "ground_state": {"method": "r²SCAN", "program": "dft", "energy_above_hull_meV_per_atom": 18}, "notes_on_the_results": {"notes": ["By their coarse meshes of k-points, the list's energies can be several meV off.", "The polarisation is averaged over about 0.1 eV, and is negative since it favours the minority spin.", "The magnetic order is undecided, since the lowest states are too close to rank with confidence. One of them has opposed spins and no net moment, and the values are for another.", "This is the lowest state found from nine collinear starts. The list's distances and energies, per magnetic atom, are from rougher runs with fewer k-points, on the structure relaxed from parallel spins. With the two compared states relaxed and with the full k-points, the best other state of short period (spins opposed in none of the pairs at 3.54 Å, none at 5.01 Å and all at 10.56 Å) lies 3.6 meV per magnetic atom higher. An order that turns over less often, as with two layers up and two down, or unevenly, as with one spin in four, lies closer to parallel spins, at +2.7 meV per magnetic atom in the rougher runs, but isn't counted as the best other state. The list leaves out further states, from +46 up. The atoms that count as magnetic here are all of the Mn and 7/9 of the Ni."]}}